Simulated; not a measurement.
{"formula": "YFeSi", "space_group": "Pnma", "property": "relaxed structure and formation energy", "method": {"name": "r²SCAN", "program": "dft", "known_error": "On magnetic metals in our tests, it missed measured formation enthalpies by 0.08 eV per atom and volumes by 2% on average. Its competing phases and elements may have used any of our builds. Put on one zero, their energies agreed within 0.13 meV per atom in nine of ten, but about one magnetic run in fifty ended in another state."}, "notes": ["A learned potential took the relaxation's first steps, and DFT finished it. No distortion of lower symmetry was looked for, except any that an order of spins or orbitals brings, so the crystal may be unstable against one.", "The hull is built from a list of measured and predicted phases of these elements, in the same method. Most of those were relaxed by a learned potential and then loosely by DFT, which in a few left the potential's cell as it was.", "In our tests the cohesive energies of 22 transition metals missed by 0.4 eV per atom on average, and a compound carries its elements' errors in proportion.", "The states at the Fermi level are averaged over about 0.1 eV.", "The formation energy is relative to hcp Y (ferromagnetic in r²SCAN, unlike the real metal; the moments lower that metal by about 40 meV per Y atom), ferromagnetic bcc Fe and diamond Si.", "r²SCAN puts the magnetic metals Cr, Fe and Co too low in energy beside many of their compounds, so one that has been made can seem unstable, most of all where that element is among its competing phases. In our tests, the formation energies of CoSb, Co₂P, Zr₂Co, HfCo₂, FeGe, FeSi and Cr₃Si lay about 0.1 to 0.2 eV per atom above measured ones, but those of Pt's alloys with Cr or Fe (CrPt₃, FePt, FePt₃ and Fe₃Pt) lay about as far below.", "r²SCAN can give a metal moments that are too large, or that the real one lacks, and can choose the wrong order."], "values": {"formation_energy_eV_per_atom": -0.521, "energy_above_hull_meV_per_atom": 79, "cohesive_energy_eV_per_atom": 5.01, "band_gap_eV": 0.0, "states_at_fermi_level_per_eV_per_atom": 0.39, "unenhanced_sommerfeld_coefficient_mJ_per_K2_per_mol_of_atoms": 0.92, "density_g_per_cm3": 5.31, "volume_Å3_per_atom": 18.01, "magnetic_order": "antiferromagnetic", "kind_of_order_is_decided_in_this_method": true, "net_moment_μB_per_formula_unit": 0.0, "dimensions_of_bonding": 3, "is_polar": false, "nearest_neighbours_Å": {"Fe–Si": 2.45, "Y–Si": 2.92}, "neighbours": {"Y": "5 Si (2 at 2.92 and 3 at 2.98 Å), 6 Fe at 3.01 to 3.24 Å and 4 Y (2 at 3.52 and 2 at 3.58 Å) [1 more Si at 3.57 Å]", "Fe": "4 Si (2 at 2.45, 1 at 2.47 and 1 at 2.74 Å), 6 Y at 3.01 to 3.24 Å and 2 Fe at 3.05 Å", "Si": "4 Fe (2 at 2.45, 1 at 2.47 and 1 at 2.74 Å) and 5 Y (2 at 2.92 and 3 at 2.98 Å) [1 more Y at 3.57 Å]"}, "shortest_distances_of_other_pairs_Å": {"Si–Si": 3.86}, "lowest_mixture_of_other_formulas": [{"formula": "YSi", "space_group": "Cmcm", "share_of_atoms": 0.667, "formation_energy_eV_per_atom": -0.9, "structure_is_from": "the Materials Project"}, {"formula": "Fe", "share_of_atoms": 0.333}], "energy_above_that_mixture_meV_per_atom": 79}, "structure": {"cell": {"a": 6.887, "b": 4.059, "c": 7.73}, "sites": [["Y", "4c", -0.01, 0.25, 0.186], ["Fe", "4c", 0.3508, 0.25, 0.9366], ["Si", "4c", 0.2069, 0.25, 0.6059]], "relaxed_in": "r²SCAN", "before_relaxation": {"source": "a calculated one from the Open Quantum Materials Database", "space_group": "Pnma", "cell": {"a": 6.888, "b": 4.184, "c": 6.935}, "sites": [["Y", "4c", 0.0148, 0.25, 0.1895], ["Fe", "4c", 0.3491, 0.25, 0.934], ["Si", "4c", 0.1925, 0.25, 0.6025]]}}, "notes_on_the_results": {"notes": ["Another structure of this formula, one built by analogy with a form of TbFeSi, in space group P4/nmm, lies 24 meV per atom below the crystal. That structure has a formation energy of −0.545 eV per atom and 18.5 Å³ per atom, and is listed with 6 atoms in its primitive cell. On its own mesh of k-points, that structure's gap is zero in r²SCAN."]}, "run_times": {"relaxation_and_ground_state": ["The learned potential PET-OMat, first guess at the structure, which DFT may not use (12 atoms): 7 s on 4 vCPUs (AMD EPYC).", "r²SCAN single point, 2 runs (12 atoms): 20 s (224 k-points, light settings) and 67 s (54 k-points, spin-polarised) on 4 vCPUs (Intel Xeon).", "r²SCAN single point, 24 runs (spin-polarised): from 7 s (12 atoms, 224 k-points, light settings) to 71 s (24 atoms, 112 k-points, light settings) on 16 vCPUs, summing to 12 min.", "r²SCAN relaxation, 4 runs (spin-polarised): from 26 s (12 atoms, 192 k-points, 10 steps) to 78 s (24 atoms, 90 k-points, 7 steps) on 16 vCPUs, summing to 3.2 min.", "r²SCAN single point with band energies (12 atoms, 384 k-points, bands at 198 k-points, spin-polarised): 58 s on 16 vCPUs (Intel Xeon).", "Together these used 4.4 vCPU-hours."]}}